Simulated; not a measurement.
{"formula": "BaCe(CO3)2F", "space_group": "R-3m", "property": "electric field gradients and quadrupole couplings", "method": {"name": "r²SCAN+U (U = 1 eV on Ce)", "program": "dft", "known_error": "In our tests on 74 crystals, none a known magnet or with a U, 83 quadrupole couplings lay typically 10% from the measured ones, but small ones can be far off, and in four salts with nearly degenerate d orbitals Fe's Mössbauer splittings were mostly 1.6 to 3 times too large."}, "notes": ["The gradients are for atoms at rest. Vzz is the tensor's principal value of largest size. A coupling is the size of eQVzz/h, for the isotope's tabulated quadrupole moment Q (Stone, IAEA, INDC(NDS)-0833, 2021). A site's number counts its element's sites in the structure's order.", "Spin–orbit coupling is left out, which can move the gradients at and beside Ce. In our tests it moved some heavy elements' by next to nothing, and Bi's in Bi₂Se₃ by over half.", "The gradients are those of the magnetic state, whose order, uneven filling of the orbitals or slight distortion can give a site a gradient or an asymmetry that the structure's symmetry forbids. Where it makes a site's atoms differ, the largest is given. An NQR line leaves out the hyperfine field of that order, which would split it.", "The remaining notes are on the crystal's structure and ground state.", "In our tests on UO₂, CeO₂ and CeF₃, the gap in r²SCAN+U was about 1 to 3 eV too narrow (against the measured gaps in Chen and Kaltsoyannis, J. Phys. Chem. C 126, 11426, 2022; Lukens et al., Chemical Science, 2023; and Itoh et al., Journal of Luminescence, 2009).", "r²SCAN+U can choose the wrong magnetic order, or give one to a crystal that really has none."], "caution": "Some of these results are doubtful; see the notes after them.", "structure": {"cell": {"a": 5.078, "c": 38.152}, "sites": [["Ba", "3a", 0, 0, 0], ["Ba", "3b", 0, 0, 0.5], ["Ce", "6c", 0, 0, 0.2449], ["C", "6c", 0, 0, 0.1075], ["C", "6c", 0, 0, 0.3734], ["O", "18h", 0.1459, 0.8541, 0.3727], ["O", "18h", 0.1457, 0.8543, 0.1066], ["F", "6c", 0, 0, 0.1837]], "relaxed_in": "r²SCAN+U (U = 1 eV on Ce)", "starting_structure": "a measured one from the Crystallography Open Database"}, "values": {"sites": {"Ba1": {"Vzz_1e21_V_per_m2": 8.27, "asymmetry": 0.0, "isotope": "137Ba", "quadrupole_coupling_size_MHz": 47.2, "highest_NQR_line_MHz": 23.6}, "Ba2": {"Vzz_1e21_V_per_m2": -7.13, "asymmetry": 0.0, "isotope": "137Ba", "quadrupole_coupling_size_MHz": 40.7, "highest_NQR_line_MHz": 20.3}, "Ce": {"Vzz_1e21_V_per_m2": null}, "C1": {"Vzz_1e21_V_per_m2": 3.06, "asymmetry": 0.0}, "C2": {"Vzz_1e21_V_per_m2": 3.14, "asymmetry": 0.0}, "O1": {"Vzz_1e21_V_per_m2": 11.5, "asymmetry": 0.98, "isotope": "17O", "quadrupole_coupling_size_MHz": 7.12, "highest_NQR_line_MHz": 1.89}, "O2": {"Vzz_1e21_V_per_m2": 10.6, "asymmetry": 0.75, "Vzz_axis": "at right angles to c (towards a neighbouring C)", "isotope": "17O", "quadrupole_coupling_size_MHz": 6.56, "highest_NQR_line_MHz": 1.81}, "F": {"Vzz_1e21_V_per_m2": 0.89, "asymmetry": 0.0}}}, "ground_state": {"method": "r²SCAN+U", "program": "dft", "energy_above_hull_meV_per_atom": 2, "magnetic_order": "ferromagnetic", "kind_of_order_is_decided_in_this_method": false}, "notes_on_the_results": {"notes": ["In 10²¹ V/m², Vzz comes out as −7.9 (asymmetry 0.00) at Ce. That isn't given as a value, since the f shell may be partly filled, and this calculation can't be relied on for which of its orbitals are filled.", "By Löwdin's projections, O1's p orbital along the axis of Vzz holds 1.42 electrons, and the two across it 1.71 each on average; O2's p orbital along the axis of Vzz holds 1.43 electrons, and the two across it 1.70 each on average. These counts move charge from anions to cations, so they compare only between sites with like neighbours, and to about 0.03 electron. In our tests such counts followed large changes of a gradient, but not always those of about 10%.", "Where the asymmetry is near 1, Vzz's sign and axis say little.", "The remaining notes are on the crystal's structure and ground state.", "The magnetic order is undecided, since the lowest states are too close to rank with confidence.", "The electrons with a U may settle in several states, and this is the lowest that a search found in this cell."]}, "run_times": {"this_property": ["r²SCAN+U single point with electric field gradients (22 atoms, 169 k-points, spin-polarised): 27 s on 16 vCPUs (AMD EPYC).", "r²SCAN+U single point (22 atoms, 169 k-points, spin-polarised): 25 s on 16 vCPUs (AMD EPYC).", "Together these used 14 vCPU-minutes."]}}